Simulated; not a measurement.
{"formula": "HfTiFe2Ir2Ga2", "space_group": "P-4m2", "property": "band gap under pressure", "method": {"name": "r²SCAN, from cells of slightly less and more volume with the shape and atoms relaxed, at 0 K", "program": "dft", "known_error": "In our tests of r²SCAN on nine mostly stiff crystals without moments, the gap's dE/d ln V was on average 1.0 eV from the measured one and its dE/dP 7 meV per GPa, though a soft crystal's error per GPa can be many times that."}, "notes": ["The slopes leave out spin–orbit coupling, which can change them.", "The remaining notes are on the crystal's structure and ground state.", "r²SCAN puts the magnetic metals Cr, Fe and Co too low in energy beside many of their compounds, so one that has been made can seem unstable, most of all where that element is among its competing phases.", "In an intermetallic compound, boride, carbide or silicide of a transition metal, the gap in r²SCAN can be too wide as well as too narrow."], "caution": "Some of these results are doubtful; see the notes after them.", "values": {"gap_slope_with_pressure_meV_per_GPa": 1.2, "gap_slope_with_log_volume_eV": -0.27, "least_direct_gap_slope_with_log_volume_eV": -0.29, "hydrostatic_bulk_modulus_GPa": 224}, "structure": {"cell": {"a": 4.276, "c": 6.069}, "sites": [["Hf", "1a", 0, 0, 0], ["Ti", "1c", 0.5, 0.5, 0.5], ["Fe", "2g", 0, 0.5, 0.2596], ["Ir", "2g", 0, 0.5, 0.7408], ["Ga", "1b", 0.5, 0.5, 0], ["Ga", "1d", 0, 0, 0.5]], "relaxed_in": "r²SCAN", "starting_structure": "a calculated one from the Open Quantum Materials Database"}, "ground_state": {"method": "r²SCAN", "program": "dft", "energy_above_hull_meV_per_atom": 110, "band_gap_eV": 0.18, "band_gap_with_spin_orbit_eV": 0.15, "magnetic_order": "none"}, "notes_on_the_results": {"notes": ["With 1% less and more volume (steps of 0.01 in ln V), and the shape and atoms relaxed, the pressure changes by +2.29 and −2.19 GPa, which is a bulk modulus of 224 GPa. Each 1% of volume changes a by 0.33% and c by 0.33%.", "The r²SCAN gap changes by +2 meV when squeezed and by −3 meV when stretched, so dE/d ln V is −0.27 eV and dE/dP is 1.2 meV per GPa.", "The least direct gap changes by +3 meV when squeezed and by −3 meV when stretched, so its dE/d ln V is −0.29 eV and its dE/dP is 1.3 meV per GPa.", "A slope of under 1 eV in the volume is within the method's error, so even its sign is unsure."]}, "run_times": {"this_property": ["r²SCAN relaxation in a fixed cell, 5 runs (8 atoms, 360 k-points): from 25 s (1 step) to 43 s (4 steps) on 4 vCPUs (AMD EPYC), summing to 2.6 min.", "r²SCAN single point with band energies, 2 runs (8 atoms, bands at 123 k-points): 26 s (192 k-points) and 29 s (245 k-points) on 4 vCPUs (AMD EPYC).", "Together these used 14 vCPU-minutes."]}}